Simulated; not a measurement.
{"formula": "CdGa2S4", "space_group": "I-4", "property": "relaxed structure and ground state", "method": {"name": "HSEsol", "program": "dft", "in_general": "The crystal is relaxed with density functional theory in a plane-wave PAW code, using HSEsol, a hybrid of PBEsol with a quarter of exact exchange at short range, with spin. DFT starts from a learned potential's guess (PET-MAD or PET-OMat) where that lies near the starting structure, and from the starting structure too where the guess goes far. A few collinear magnetic orders are tried wherever a moment survives, and the relaxation keeps the starting symmetry unless such an order lowers it. All this is at 0 K, for perfectly ordered crystals, without zero-point energy, spin–orbit coupling, a Hubbard U or long-range dispersion forces. Here r²SCAN relaxes each crystal first and searches its magnetic orders. HSEsol then relaxes it again on a coarser k-mesh, and its energy is corrected to the usual mesh by the change that r²SCAN shows between the two. In HSE06, where we tested it, that leaves an error of about 2 meV per atom in an insulator, and up to 20 in a metal. Where both functionals give a crystal no moments and a gap of over 0.15 eV, and r²SCAN shows that the coarser mesh displaces its structure, that is corrected in the same way.", "caveats": ["HSEsol keeps HSE06's screening length, which HSE06's authors chose partly by its agreement with 13 solids' measured band gaps, and this crystal may have been among them."]}, "values": {"volume_Å3_per_atom": 22.17, "density_g_per_cm3": 4.07, "formation_energy_eV_per_atom": -0.821, "band_gap_eV": 3.3, "least_direct_gap_eV": 3.3, "magnetic_order": "none"}, "structure": {"cell": {"a": 5.536, "c": 10.13}, "sites": [["Cd", "2a", 0, 0, 0], ["Ga", "2b", 0, 0, 0.5], ["Ga", "2c", 0, 0.5, 0.25], ["S", "8g", 0.2322, 0.23, 0.6359]], "relaxed_in": "HSEsol", "starting_structure": "a measured one from the Crystallography Open Database", "before_relaxation": {"space_group": "I-4", "cell": {"a": 5.576, "c": 10.074}, "sites": [["Cd", "2a", 0, 0, 0], ["Ga", "2b", 0, 0, 0.5], ["Ga", "2c", 0, 0.5, 0.25], ["S", "8g", 0.23, 0.24, 0.64]]}}, "measured": ["Measured at an unlisted temperature: a = 5.576 Å and c = 10.074 Å (Hahn et al., Zeitschrift für anorganische und allgemeine Chemie 279, 241, 1955; COD 1537372). The relaxed volume is 0.9% smaller. In the measured cell, the relaxed fractional coordinates put every atom within 0.07 Å of its measured place."], "notes_on_the_results": {"notes": ["Relaxed CdGa₂S₄: space group I-4, 7 atoms in the primitive cell, 22.17 Å³ per atom, 4.07 g/cm³", "Neighbours: Cd has 4 S at 2.52 Å [CdS₄ tetrahedron, angles 107 to 114°]. Ga1 has 4 S at 2.27 Å [GaS₄ tetrahedron, angles 105 to 112°]. Ga2 has 4 S at 2.27 Å [GaS₄ tetrahedron, angles 105 to 119°]. S has 2 Ga at 2.27 Å (111° apart) and 1 Cd at 2.52 Å. The shortest Cd–Ga distance is 3.75 Å and Ga–Ga 3.75 Å.", "Formation energy: −0.821 eV per atom, from hcp Cd (space group P6_3/mmc), α-Ga (space group Cmce) and orthorhombic S₈ (space group Fddd).", "Magnetism: no moments.", "r²SCAN had relaxed the crystal to 22.84 Å³ per atom.", "Band gap (HSEsol): 3.30 eV, direct, at Γ. On this structure r²SCAN's gap is 2.86 eV, and direct."]}, "run_times": {"this_calculation": ["r²SCAN single point, 4 runs (7 atoms): from 6 s (245 k-points) to 17 s (4×4×4 k-mesh, spin-polarised) on 4 vCPUs, summing to 42 s.", "r²SCAN relaxation (7 atoms, 4×4×4 k-mesh, 4 steps): 9 s on 4 vCPUs (Intel Xeon).", "HSEsol relaxation (7 atoms, 32 k-points, 4 steps): 86 s on 16 vCPUs (AMD EPYC).", "r²SCAN single point with band energies, 4 runs (7 atoms, 4×4×4 k-mesh): from 11 s (bands at 30 k-points) to 24 s (bands at 80 k-points) on 4 vCPUs (AMD EPYC), summing to 61 s.", "HSEsol single point with band energies (7 atoms, 4×4×4 k-mesh, bands at 2 k-points): 22 s on 16 vCPUs (AMD EPYC).", "Together these used 36 vCPU-minutes."]}}